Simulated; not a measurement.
{"formula": "Ca3Zn6Ge5", "space_group": "Pmmn", "property": "relaxed structure and formation energy", "method": {"name": "r²SCAN", "program": "dft", "known_error": "On alloys and other crystals with few anions or none in our tests, it missed measured formation enthalpies by 0.05 eV per atom and volumes by 1.5% on average. Its competing phases and elements may have used any of our builds. Put on one zero, their energies agreed within 0.13 meV per atom in nine of ten, but about one magnetic run in fifty ended in another state."}, "notes": ["The hull is built from a list of measured and predicted phases of these elements, in the same method. Most of those were relaxed by a learned potential and then loosely by DFT, which in a few left the potential's cell as it was.", "The states at the Fermi level are averaged over about 0.1 eV.", "A label such as Ca1 counts that element's sites, in the structure's order.", "The formation energy is relative to fcc Ca, hcp Zn and diamond Ge.", "Our list of phases has no other structure of this formula, so none was compared."], "values": {"formation_energy_eV_per_atom": -0.375, "energy_above_hull_meV_per_atom": 45, "cohesive_energy_eV_per_atom": 2.84, "band_gap_eV": 0.0, "states_at_fermi_level_per_eV_per_atom": 0.23, "unenhanced_sommerfeld_coefficient_mJ_per_K2_per_mol_of_atoms": 0.55, "density_g_per_cm3": 5.39, "volume_Å3_per_atom": 19.28, "magnetic_order": "none", "dimensions_of_bonding": 3, "is_polar": false, "nearest_neighbours_Å": {"Zn–Ge": 2.48, "Zn–Zn": 2.62, "Ca–Ge": 3.07}, "neighbours": {"Ca1": "6 Ge (4 at 3.12 and 2 at 3.34 Å) and 10 Zn at 3.28 to 3.48 Å", "Ca2": "6 Ge (2 at 3.07, 2 at 3.12 and 2 at 3.25 Å) and 7 Zn at 3.16 to 3.41 Å [1 more Ge at 3.84 Å]", "Zn1 and Zn3": "4 Ge at 2.55 to 2.59 Å, 4 Zn at 2.88 to 2.92 Å and 4 Ca at 3.28 to 3.41 Å", "Zn2": "2 Zn at 2.62 Å, 4 Ge at 2.62 Å and 4 Ca (2 at 3.26 and 2 at 3.48 Å)", "Zn4": "4 Ge (1 at 2.48, 1 at 2.58 and 2 at 2.59 Å), 1 Zn at 2.62 Å and 4 Ca (2 at 3.16 and 2 at 3.31 Å)", "Ge1": "4 Zn (2 at 2.55 and 2 at 2.58 Å) and 4 Ca at 3.07 Å", "Ge2": "5 Zn (1 at 2.58, 2 at 2.59 and 2 at 2.62 Å), 3 Ca (2 at 3.25 and 1 at 3.34 Å) and 1 Ge at 3.30 Å [1 more Ca at 3.84 Å]", "Ge3": "5 Zn at 2.48 to 2.59 Å and 4 Ca at 3.12 Å"}, "shortest_distances_of_other_pairs_Å": {"Ca–Ca": 3.96}, "lowest_mixture_of_other_formulas": [{"formula": "Ca2Zn6Ge3", "space_group": "P-62m", "share_of_atoms": 0.589, "formation_energy_eV_per_atom": -0.373, "structure_is_from": "OQMD"}, {"formula": "CaZnGe", "space_group": "P6_3/mmc", "share_of_atoms": 0.321, "formation_energy_eV_per_atom": -0.624, "structure_is_from": "the Materials Project"}, {"formula": "Ge", "share_of_atoms": 0.089}], "energy_above_that_mixture_meV_per_atom": 45}, "structure": {"origin_choice": 2, "cell": {"a": 4.074, "b": 12.331, "c": 10.745}, "sites": [["Ca", "2a", 0.25, 0.25, 0.247], ["Ca", "4e", 0.25, 0.5896, 0.249], ["Zn", "2b", 0.25, 0.75, -0.0079], ["Zn", "2b", 0.25, 0.75, 0.4906], ["Zn", "4e", 0.25, 0.0849, 1.0026], ["Zn", "4e", 0.25, 0.5719, 0.6228], ["Ge", "2a", 0.25, 0.25, 0.8599], ["Ge", "4e", 0.25, 0.1162, 0.5171], ["Ge", "4e", 0.25, 0.5802, 0.8535]], "relaxed_in": "r²SCAN", "before_relaxation": {"source": "a calculated one from the Alexandria database", "space_group": "Pmmn", "origin_choice": 2, "cell": {"a": 4.162, "b": 12.498, "c": 10.638}, "sites": [["Ca", "2a", 0.25, 0.25, 0.2462], ["Ca", "4e", 0.25, 0.5826, 0.2475], ["Zn", "2b", 0.25, 0.75, 0.0032], ["Zn", "2b", 0.25, 0.75, 0.4775], ["Zn", "4e", 0.25, 0.0884, 0.9978], ["Zn", "4e", 0.25, 0.5752, 0.6213], ["Ge", "2a", 0.25, 0.25, 0.8426], ["Ge", "4e", 0.25, 0.1156, 0.5188], ["Ge", "4e", 0.25, 0.5834, 0.8575]]}}, "notes_on_the_results": {"notes": ["DFT reaches this structure both by itself and after a learned potential has taken the relaxation's first steps. No distortion of lower symmetry was looked for, except any that an order of spins or orbitals brings, so the crystal may be unstable against one.", "No lower state came from starting with parallel spins."]}, "run_times": {"relaxation_and_ground_state": ["The learned potential PET-MAD, first guess at the structure, which DFT may not use (28 atoms): 10 s on 4 vCPUs (AMD EPYC).", "r²SCAN single point, 2 runs (28 atoms, 20 k-points, spin-polarised): 73 to 90 s each on 4 vCPUs (Intel Xeon).", "r²SCAN single point, 4 runs (28 atoms): from 25 s (72 k-points, light settings) to 42 s (72 k-points, spin-polarised, light settings) on 16 vCPUs (Intel Xeon), summing to 2.2 min.", "r²SCAN relaxation, 2 runs (28 atoms, 6 steps): 19 s (84 k-points) and 26 s (32 k-points) on 16 vCPUs.", "r²SCAN single point with band energies (28 atoms, 90 k-points, bands at 114 k-points): 79 s on 16 vCPUs (Intel Xeon).", "Together these used 80 vCPU-minutes."]}}